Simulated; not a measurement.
{"reaction": "Hf(NiPr2)(OMe)3 → Hf(NHiPr)(OMe)3 + propene", "what": "Loss of an alkene from NiPr2 in (diisopropylamido)trimethoxohafnium, in the gas", "ligands": {"NiPr2": "diisopropylamido", "OMe": "methoxo", "NHiPr": "isopropylamido"}, "about": "Each species is calculated as one uncharged molecule in vacuum, in its lowest form found, whatever its form in a real solid, liquid or vapour. Molecules are chosen to fill series, and some have never been made.", "series": ["Loss of an alkene from NiPr2 in M(NiPr2)(OMe)3, in the gas", "Loss of an alkene from X in Hf(OMe)3X, in the gas", "Loss of an alkene from NiPr2 in Hf(NiPr2)Z3, in the gas"], "method": {"program": "The DFT code, in Gaussian basis sets, with all electrons and scalar relativity (X2C).", "structures": "Shapes, conformers and spins were searched with the learned potential OrbMol-v2. The lowest few of each spin were then relaxed in PBE0-D3(BJ), which also gave the harmonic vibrations. That used x2c-TZVPPall on C and H, and the energies' basis on other atoms.", "energies": "Single points on those structures, each with a search for lower electronic states, in x2c-TZVPPall (quadruple zeta from K on) with added diffuse functions, and with no counterpoise correction. Open shells are unrestricted, and so is a singlet where that lowers it. Each species has the spin that is lowest in ωB97M-V, which is the main method. ωB97M(2) is a double hybrid.", "CCSD(T)": "On restricted Hartree–Fock orbitals, in x2c-TZVPPall, plus MP2's change on going to x2c-QZVPPall with added diffuse functions. Hf to Hg instead have cc-pwCVTZ-PP and cc-pwCVQZ-PP, with core potentials. The valence is correlated, with any shells just under it, and the rest is frozen. It isn't extrapolated to a complete basis.", "thermal_terms": "An ideal gas at 1 bar, of rigid rotors with PBE0-D3(BJ)'s unscaled harmonic vibrations. The entropy of modes under about 100 cm⁻¹ is damped by Grimme's formula. Only one conformer counts, so entropies and free energies of floppy molecules are rough. All the methods share these terms, and the spin–orbit shift.", "charges_and_bond_orders": "Intrinsic charges and spin populations come from the DFT code's own form of intrinsic atomic orbitals, and bond orders are Wiberg–Mayer indices in similar orbitals.", "spin_orbit_coupling": "Its shift is that of self-consistent two-component PBE0, in a triple-zeta basis with spin–orbit core potentials on heavy atoms. A light degenerate radical has its first-order lowering instead, and a free F, Cl or Br atom has its hydride's shift plus that lowering (an atom's from the DFT code's built-in PBE atom)."}, "check_against_measurements": "This kind of step is unchecked, as the check had no such case. On 16 measured enthalpies of reductive elimination (of H2, CH4, SiH4 or a halogen, mostly from groups 13 and 14), ωB97M-V is off by a mean of 11 kJ/mol (3.7%), and passes the marks that were set beforehand.", "check_of_the_search": "Of 139 random reactions that were searched again, with 2.5 times the effort and other random starts, 0 of 263 species and 2 of 32 saddles came out over 4 kJ/mol lower. The largest fall in a barrier was 41 kJ/mol (13%). The reaction enthalpies moved by a mean of 0.1 kJ/mol (0.04%). That leaves out 1 whose repeat hadn't ended.", "products_less_reactants": {"enthalpy_at_298_K_kJ_per_mol": {"ωB97M-V": 69.6, "PBE0-D3(BJ)": 76.8, "r²SCAN-D4": 69.0, "ωB97M(2)": 74.1, "CCSD(T)": 69.4}, "agreement": "The 5 values agree on its sign. They span 8 kJ/mol, or 11% of ωB97M-V's.", "its_parts_kJ_per_mol": {"ωB97M-V electronic energy": 79.3, "spin–orbit shift": 0.1, "PBE0-D3(BJ) zero-point energy": -12.7, "heating to 298 K": 2.9}, "PBE0-D3(BJ)_entropy_at_298_K_J_per_mol_K": 199, "ωB97M-V_Gibbs_energy_at_1_bar_kJ_per_mol": {"298 K": 10, "500 K": -31, "700 K": -71}, "D3(BJ)_dispersion's_part_of_PBE0's_value_kJ_per_mol": 24.5}, "barrier": {"path": "One step, in the reactant's spin, in which a hydrogen moves from the alkyl group's second carbon to the ligand's donor atom, whose bond to that group breaks. No other mechanism was searched, and one may be faster.", "search": "It's the lowest found in 56 tries with the learned potential OrbMol-v2, refined in PBE0-D3(BJ). Only the potential's own saddle, which lies close by, was followed downhill to both sides.", "check_against_measurements": "This kind of step is unchecked, as the check had no such case. A check on 9 measured activation energies (of β-hydride elimination from alkyls of B, Al and Ga, and of the decay of SiH4, Si2H6 and GeH4) missed its marks, as only 5 gave a saddle in PBE0. With ωB97M-V added for such saddles, 9 of the same cases give one, and ωB97M-V is off by a mean of 10 kJ/mol (6.3%), and most on Si2H6, whose saddle lies under its products. Its changes between like molecules are 83% off, and too few are clear for a verdict.", "from_the_separate_reactants_to_the_saddle_without_tunnelling": {"enthalpy_at_298_K_kJ_per_mol": {"ωB97M-V": 281.1, "PBE0-D3(BJ)": 275.2, "r²SCAN-D4": 271.2, "ωB97M(2)": 282.9, "CCSD(T)": 281.3}, "agreement": "The 5 values agree on its sign. They span 12 kJ/mol, or 4% of ωB97M-V's.", "its_parts_kJ_per_mol": {"ωB97M-V electronic energy": 296.3, "spin–orbit shift": 0.0, "PBE0-D3(BJ) zero-point energy": -15.2, "heating to 298 K": -0.1}, "PBE0-D3(BJ)_entropy_at_298_K_J_per_mol_K": -1, "ωB97M-V_Gibbs_energy_at_1_bar_kJ_per_mol": {"298 K": 281, "500 K": 282, "700 K": 282}, "D3(BJ)_dispersion's_part_of_PBE0's_value_kJ_per_mol": -1.8}, "saddle_in_PBE0-D3(BJ)": {"imaginary_wavenumber_cm⁻¹": 784, "breaking": [{"bond": "C–H", "length_Å": 1.734, "order": 0.27}, {"bond": "N–C", "length_Å": 1.572, "order": 0.84}], "forming": [{"bond": "N–H", "length_Å": 1.128, "order": 0.58}], "moving_hydrogen's_intrinsic_charge_e": 0.28, "centre's_intrinsic_charge_e": 1.54, "atoms_Å": "Hf 0.000 0.000 0.000; C -2.666 0.302 2.808; C -2.424 -0.508 1.551; C -3.511 -1.380 0.998; N -2.081 0.362 0.287; C -2.774 1.652 0.128; C -3.008 1.891 -1.354; C -2.008 2.807 0.749; H -3.552 0.931 2.709; H -1.819 0.929 3.099; H -2.861 -0.398 3.621; H -1.518 -1.118 1.720; H -4.504 -1.071 1.337; H -3.367 -2.442 1.199; H -2.730 -0.413 -0.212; H -3.752 1.557 0.613; H -3.534 2.835 -1.508; H -3.605 1.087 -1.785; H -2.057 1.942 -1.889; H -1.784 2.635 1.800; H -1.065 2.970 0.217; H -2.588 3.729 0.676; C -0.087 -3.217 -0.626; O 0.060 -1.846 -0.429; H 0.136 -3.477 -1.665; H -1.113 -3.518 -0.403; H 0.596 -3.771 0.024; C 1.137 1.748 -2.540; O 0.583 1.088 -1.452; H 1.989 2.360 -2.229; H 0.394 2.406 -3.002; H 1.480 1.035 -3.296; C 1.606 0.642 2.797; O 0.903 0.468 1.613; H 2.272 -0.206 2.984; H 2.211 1.552 2.755; H 0.916 0.726 3.642"}}, "rates": {"method": "Transition-state theory for this one path, with no tunnelling or recrossing. It's capped where the step or its reverse would outrun the collisions of hard spheres 5 Å across. It's the forward rate alone, in the high-pressure limit, so a small molecule at a reactor's pressure can be far slower, and a surface far faster. The rates aren't checked against measurements, and an error of 10 kJ/mol changes one 8-fold at 300 °C. The methods share their entropies, whose error can be tenfold too, and isn't in the spread.", "200 °C": {"log10_of_the_rate_per_s": {"ωB97M-V": -18.1, "PBE0-D3(BJ)": -17.5, "r²SCAN-D4": -17.0, "ωB97M(2)": -18.3, "CCSD(T)": -18.1}, "spread_across_methods_in_powers_of_ten": 1.3, "in_ωB97M-V": {"set_by": "the saddle", "ΔH_kJ_per_mol": 281, "log10_of_the_prefactor_of_exp(−ΔH/RT)_per_s": 12.9}}, "300 °C": {"log10_of_the_rate_per_s": {"ωB97M-V": -12.6, "PBE0-D3(BJ)": -12.1, "r²SCAN-D4": -11.7, "ωB97M(2)": -12.8, "CCSD(T)": -12.6}, "spread_across_methods_in_powers_of_ten": 1.1, "in_ωB97M-V": {"set_by": "the saddle", "ΔH_kJ_per_mol": 281, "log10_of_the_prefactor_of_exp(−ΔH/RT)_per_s": 13.0}}, "400 °C": {"log10_of_the_rate_per_s": {"ωB97M-V": -8.7, "PBE0-D3(BJ)": -8.3, "r²SCAN-D4": -8.0, "ωB97M(2)": -8.9, "CCSD(T)": -8.8}, "spread_across_methods_in_powers_of_ten": 0.9, "in_ωB97M-V": {"set_by": "the saddle", "ΔH_kJ_per_mol": 281, "log10_of_the_prefactor_of_exp(−ΔH/RT)_per_s": 13.1}}}, "species": [{"species": "Hf(NiPr2)(OMe)3", "name": "(diisopropylamido)trimethoxohafnium", "formula": "C9H23HfNO3", "spin": "singlet", "starts_relaxed": {"by the learned potential": 48, "by DFT, until clearly higher": 2}, "in_PBE0-D3(BJ)": {"bonds_to_the_centre": [{"ligand": "NiPr2", "count": 1, "distances_Å": {"Hf–N": 2.052}, "bond_order": 0.92, "relaxed_force_constant_N_per_m": 285, "ligand's_intrinsic_charge_e": -0.36}, {"ligand": "OMe", "count": 2, "distances_Å": {"Hf–O": 1.912}, "bond_order": 1.01, "relaxed_force_constant_N_per_m": 400, "ligand's_intrinsic_charge_e": -0.36}, {"ligand": "OMe", "count": 1, "distances_Å": {"Hf–O": 1.923}, "bond_order": 0.95, "relaxed_force_constant_N_per_m": 379, "ligand's_intrinsic_charge_e": -0.4}], "angles_degrees": {"N–Hf–O": [106, 110, 111], "O–Hf–O": [110, 111]}, "centre's_charge_e": {"intrinsic": 1.51, "Bader": 2.63}, "dipole_moment_D": 0.31, "highest_filled_level_eV": -5.79, "orbital_gap_eV": 5.55, "zero_point_energy_kJ_per_mol": 834.9, "entropy_at_298_K_J_per_mol_K": 665, "strongest_harmonic_infrared_bands_[cm⁻¹,km/mol]": [[1198, 128], [1226, 1399], [2994, 277], [3004, 134], [3068, 149]], "atoms_Å": "Hf 0.000 0.000 0.000; C -2.287 -2.010 0.654; C -2.888 -0.623 0.823; C -3.272 -0.393 2.282; N -1.986 0.403 0.318; C -2.635 1.700 0.122; C -2.528 2.161 -1.327; C -2.108 2.769 1.072; H -1.367 -2.119 1.242; H -2.061 -2.219 -0.393; H -2.977 -2.775 1.012; H -3.812 -0.596 0.224; H -3.988 -1.145 2.624; H -3.726 0.589 2.423; H -2.381 -0.447 2.913; H -3.703 1.566 0.338; H -3.069 3.097 -1.485; H -2.936 1.406 -2.001; H -1.482 2.330 -1.597; H -2.203 2.448 2.110; H -1.052 2.965 0.874; H -2.654 3.708 0.949; C 1.595 2.759 -0.795; O 0.808 1.678 -0.434; H 0.984 3.665 -0.873; H 2.075 2.589 -1.764; H 2.377 2.940 -0.051; C 1.171 -1.313 2.789; O 0.774 -0.730 1.600; H 2.036 -1.966 2.635; H 0.364 -1.918 3.220; H 1.449 -0.550 3.524; C 0.191 -2.183 -2.458; O 0.241 -1.230 -1.458; H -0.694 -2.822 -2.353; H 0.150 -1.712 -3.446; H 1.076 -2.828 -2.427"}}, {"species": "Hf(NHiPr)(OMe)3", "name": "(isopropylamido)trimethoxohafnium", "formula": "C6H17HfNO3", "spin": "singlet", "starts_relaxed": {"by the learned potential": 40, "by DFT, until clearly higher": 2}, "in_PBE0-D3(BJ)": {"bonds_to_the_centre": [{"ligand": "NHiPr", "count": 1, "distances_Å": {"Hf–N": 2.038}, "bond_order": 0.97, "relaxed_force_constant_N_per_m": 302, "ligand's_intrinsic_charge_e": -0.37}, {"ligand": "OMe", "count": 3, "distances_Å": {"Hf–O": 1.92}, "bond_order": 0.95, "relaxed_force_constant_N_per_m": 390, "ligand's_intrinsic_charge_e": -0.4}], "angles_degrees": {"N–Hf–O": [104, 110], "O–Hf–O": [109, 112]}, "centre's_charge_e": {"intrinsic": 1.53, "Bader": 2.63}, "dipole_moment_D": 0.1, "highest_filled_level_eV": -6.24, "orbital_gap_eV": 5.96, "zero_point_energy_kJ_per_mol": 612.8, "entropy_at_298_K_J_per_mol_K": 600, "strongest_harmonic_infrared_bands_[cm⁻¹,km/mol]": [[1225, 1312], [1266, 196], [2998, 278], [3060, 124], [3070, 124]], "atoms_Å": "Hf 0.000 0.000 0.000; C -2.817 -1.604 0.610; C -2.321 -1.024 1.923; C -3.365 -0.100 2.534; N -1.062 -0.338 1.706; H -2.086 -2.295 0.182; H -3.752 -2.149 0.747; H -3.003 -0.803 -0.115; H -2.169 -1.865 2.618; H -3.008 0.320 3.478; H -3.574 0.730 1.855; H -4.298 -0.632 2.735; H -0.712 0.056 2.571; C -1.985 1.608 -2.083; O -1.072 0.970 -1.263; H -1.916 2.695 -1.975; H -3.011 1.309 -1.836; H -1.805 1.359 -3.134; C 2.679 1.754 0.718; O 1.511 1.020 0.582; H 2.784 2.118 1.745; H 2.680 2.621 0.049; H 3.556 1.141 0.485; C 0.770 -2.921 -1.323; O 0.521 -1.667 -0.797; H 0.566 -2.942 -2.399; H 1.816 -3.209 -1.171; H 0.140 -3.680 -0.844"}}, {"species": "propene", "name": "propene", "formula": "C3H6", "smiles": "C=CC", "spin": "singlet"}], "run_times": ["search over shapes, conformers and spins, with the learned potential OrbMol-v2, 3 runs (9 to 37 atoms): 18 to 480 s each on 4 vCPUs (AMD EPYC).", "PBE0-D3(BJ) relaxations and vibrations, in the DFT code, 2 runs (28 to 37 atoms): 359 to 1,048 s each on 16 vCPUs (AMD EPYC).", "single points in four functionals, with PBE0's charges and bond orders, in the DFT code, 3 runs (28 to 37 atoms): 138 to 347 s each on 16 vCPUs (AMD EPYC).", "PBE0-D3(BJ) relaxations and vibrations, in the DFT code (9 atoms): 12 s on 4 vCPUs (AMD EPYC).", "single points in four functionals, with PBE0's charges and bond orders, in the DFT code (9 atoms): 27 s on 4 vCPUs (AMD EPYC).", "PBE0 single points without and with spin–orbit coupling, in the DFT code, 2 runs (37 atoms): 43 s each on 16 vCPUs (AMD EPYC).", "CCSD(T) in a triple-zeta basis, and MP2 in a quadruple-zeta one, in the DFT code, 3 runs (28 to 37 atoms): 54 to 100 s each on one H200.", "PBE0 single points without and with spin–orbit coupling, in the DFT code (28 atoms): 31 s on 8 vCPUs (AMD EPYC).", "PBE0 single points without and with spin–orbit coupling, in the DFT code (9 atoms): 4 s on 4 vCPUs (AMD EPYC).", "CCSD(T) in a triple-zeta basis, and MP2 in a quadruple-zeta one, in the DFT code (9 atoms): 7 s on 8 vCPUs (AMD EPYC).", "search for the saddle point, with the learned potential OrbMol-v2 (37 atoms): 2,846 s on 4 vCPUs (AMD EPYC).", "PBE0-D3(BJ) saddle search and vibrations, in the DFT code (37 atoms): 529 s on 16 vCPUs (AMD EPYC)."]}